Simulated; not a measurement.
{"formula": "ThPdIn", "space_group": "P-62m", "property": "shifts of the vibrations at Γ with pressure", "method": {"name": "harmonic modes at Γ, from force constants by perturbation theory in r²SCAN, in cells with 2% less and more volume, with the shape and atoms relaxed", "program": "The DFT code, with our own scripts for the modes and their slopes", "known_error": "In our only test on a metal, Sb, the slope was nearly twice the measured one, while in 14 insulators without moments, half of 62 measured slopes, all under 10 cm⁻¹ per GPa, were met within 0.4."}, "notes": ["A Grüneisen parameter is −d ln ν/d ln V, and a slope is that times the frequency over the bulk modulus, both at zero pressure and 0 K.", "In our tests, two codes' Grüneisen parameters differed by up to 0.15 for lines above 170 cm⁻¹, and mostly by up to 0.4 for those from 90 to 150, and none under 90 was compared. For a line near 90 cm⁻¹ that pressure softens fast, they were −5.9 and −4.4.", "In our tests on 20 non-magnetic metals in r²SCAN, 1.5 times the k-points along each axis changed the highest line's Grüneisen parameter by 3% or less in 18, and by 10 and 14% in the other two.", "The k-points can move a metal's low modes far: in our tests a denser mesh raised one by half in one metal, and made a large imaginary one real in another.", "The vibrations are calculated without spin–orbit coupling, which can shift them with such heavy atoms."], "caution": "Some of these results are doubtful; see the notes after them.", "values": {"highest_mode_slope_cm-1_per_GPa": 3.6, "highest_mode_gruneisen_parameter": 2.15, "least_gruneisen_parameter_of_modes_from_50_cm-1": 1.4, "modes": [{"frequency_cm-1": 72, "symmetry": "E″", "allowed_in": "Raman", "gruneisen_parameter": 2.5, "slope_cm-1_per_GPa": 1.7, "kinetic_energy_and_motion": "Th 98%"}, {"frequency_cm-1": 75, "symmetry": "E′", "allowed_in": "Raman and infrared", "gruneisen_parameter": 1.7, "slope_cm-1_per_GPa": 1.2, "kinetic_energy_and_motion": "Th 48%, Pd 32%, In 19%"}, {"frequency_cm-1": 79, "symmetry": "A1′", "allowed_in": "Raman", "gruneisen_parameter": 2.0, "slope_cm-1_per_GPa": 1.5, "kinetic_energy_and_motion": "Th 88%"}, {"frequency_cm-1": 83, "symmetry": "A2″", "allowed_in": "infrared", "gruneisen_parameter": 2.3, "slope_cm-1_per_GPa": 1.8, "kinetic_energy_and_motion": "Pd 78%, In 22%"}, {"frequency_cm-1": 86, "symmetry": "A1″", "allowed_in": "neither Raman nor infrared", "gruneisen_parameter": 2.4, "slope_cm-1_per_GPa": 2.0, "kinetic_energy_and_motion": "Pd 100%"}, {"frequency_cm-1": 86, "symmetry": "E′", "allowed_in": "Raman and infrared", "gruneisen_parameter": 2.2, "slope_cm-1_per_GPa": 1.8, "kinetic_energy_and_motion": "Pd 39%, Th 37%, In 24%"}, {"frequency_cm-1": 87, "symmetry": "A2′", "allowed_in": "neither Raman nor infrared", "gruneisen_parameter": 1.6, "slope_cm-1_per_GPa": 1.4, "kinetic_energy_and_motion": "Th 52%, In 48%"}, {"frequency_cm-1": 106, "symmetry": "E′", "allowed_in": "Raman and infrared", "gruneisen_parameter": 2.2, "slope_cm-1_per_GPa": 2.2, "kinetic_energy_and_motion": "Pd 65%, Th 33%"}, {"frequency_cm-1": 110, "symmetry": "E′", "allowed_in": "Raman and infrared", "gruneisen_parameter": 2.5, "slope_cm-1_per_GPa": 2.6, "kinetic_energy_and_motion": "Pd 81%"}, {"frequency_cm-1": 111, "symmetry": "A2″", "allowed_in": "infrared", "gruneisen_parameter": 2.5, "slope_cm-1_per_GPa": 2.6, "kinetic_energy_and_motion": "Th 48%, Pd 35%, In 17%"}, {"frequency_cm-1": 121, "symmetry": "E″", "allowed_in": "Raman", "gruneisen_parameter": 1.9, "slope_cm-1_per_GPa": 2.2, "kinetic_energy_and_motion": "In 98%"}, {"frequency_cm-1": 138, "symmetry": "E′", "allowed_in": "Raman and infrared", "gruneisen_parameter": 2.1, "slope_cm-1_per_GPa": 2.7, "kinetic_energy_and_motion": "In 62%, Pd 23%, Th 15%"}, {"frequency_cm-1": 138, "symmetry": "A2′", "allowed_in": "neither Raman nor infrared", "gruneisen_parameter": 1.4, "slope_cm-1_per_GPa": 1.9, "kinetic_energy_and_motion": "In 52%, Th 48%"}, {"frequency_cm-1": 149, "symmetry": "E′", "allowed_in": "Raman and infrared", "gruneisen_parameter": 2.3, "slope_cm-1_per_GPa": 3.3, "kinetic_energy_and_motion": "In 64%, Pd 36%"}, {"frequency_cm-1": 154, "symmetry": "A1′", "allowed_in": "Raman", "gruneisen_parameter": 2.2, "slope_cm-1_per_GPa": 3.3, "kinetic_energy_and_motion": "In 88%"}, {"frequency_cm-1": 177, "symmetry": "A2″", "allowed_in": "infrared", "gruneisen_parameter": 2.15, "slope_cm-1_per_GPa": 3.6, "kinetic_energy_and_motion": "Pd 64%, In 35%"}], "bulk_modulus_GPa": 105, "percent_change_of_axes_for_1_percent_of_volume": {"a": 0.43, "c": 0.14}}, "structure": {"cell": {"a": 7.576, "c": 4.224}, "sites": [["Th", "3f", 0.416, 0, 0], ["Pd", "1a", 0, 0, 0], ["Pd", "2d", "1/3", "2/3", 0.5], ["In", "3g", 0.7544, 0, 0.5]], "relaxed_in": "r²SCAN", "starting_structure": "a calculated one from the Open Quantum Materials Database"}, "ground_state": {"method": "r²SCAN", "program": "dft", "energy_above_hull_meV_per_atom": 0, "magnetic_order": "none"}, "notes_on_the_results": {"notes": ["If it's really a metal, free electrons largely hide the infrared lines.", "A separate calculation of its harmonic spectrum, by frozen waves, found no imaginary mode at its own wavevectors."]}, "run_times": {"this_property": ["r²SCAN relaxation in a fixed cell, 7 runs (9 atoms, 588 k-points): from 15 s to 38 s (both of those: 1 step) on 16 vCPUs (Intel Xeon), summing to 3.0 min.", "r²SCAN DFPT Γ-point phonons with their ground state, 3 runs (9 atoms, 588 k-points): 23 to 28 min each on 16 vCPUs (Intel Xeon), summing to 75 min.", "Together these used 21 vCPU-hours."]}}